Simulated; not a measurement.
{"formula": "V3O5F", "space_group": "Pmn2_1", "property": "magnetic ground state among collinear orders", "method": {"name": "r²SCAN", "program": "dft", "known_error": "On oxides and halides that come out as metals without a U in our tests, it told rightly whether a magnet has a net moment or is an antiferromagnet in 25 of 44, and gave moments to 32 of 38 that have no magnetic order. Its competing phases and elements may have used any of our builds. Put on one zero, their energies agreed within 0.13 meV per atom in nine of ten, but about one magnetic run in fifty ended in another state."}, "notes": ["The moments are spins alone, and a site's is that within a sphere whose radius is about 0.4 of its atom's shortest bond.", "A label such as V1 counts that element's sites, in the structure's order.", "The polarisation is averaged over about 0.1 eV.", "Without a U, r²SCAN can turn an insulating oxide or halide with moments into a metal.", "r²SCAN can give a metal moments that are too large, or that the real one lacks, and can choose the wrong order."], "caution": "Some of these results are doubtful; see the notes after them.", "values": {"magnetic_order": "ferromagnetic", "kind_of_order_is_decided_in_this_method": true, "net_moment_μB_per_formula_unit": 4.0, "magnetisation_T": 0.51, "site_moments_μB": {"V1": 0.94, "V2": 1.1, "V3": 1.23, "O1": -0.09, "O2": -0.06, "O3": -0.09, "O4": -0.06, "O5": -0.05}, "spin_polarisation_at_fermi_level_percent": 100, "whole_band_gap_of_the_insulating_spin_eV": 3.26, "list_of_orders": [{"order": "parallel spins", "energy_meV_per_magnetic_atom": 0}, {"order": "spins opposed in none of the V1–V1 pairs at 2.94 Å, none of the V1–V3 pairs at 3.44 Å, none of the V2–V3 pairs at 3.46 Å and all of the V1–V2 pairs at 3.49 Å", "energy_meV_per_magnetic_atom": 19.8}, {"order": "spins opposed in none of the V1–V1 pairs at 2.94 Å, none of the V1–V3 pairs at 3.44 Å, half of the V2–V3 pairs at 3.46 Å and none of the V1–V2 pairs at 3.49 Å", "energy_meV_per_magnetic_atom": 42}, {"order": "spins opposed in all of the V1–V1 pairs at 2.94 Å, half of the V1–V3 pairs at 3.44 Å, half of the V2–V3 pairs at 3.46 Å and half of the V1–V2 pairs at 3.49 Å", "energy_meV_per_magnetic_atom": 73}]}, "structure": {"cell": {"a": 2.937, "b": 4.548, "c": 13.672}, "sites": [["V", "2a", 0, 0.2068, 0], ["V", "2a", 0, 0.2093, 0.3147], ["V", "2a", 0, 0.2891, 0.657], ["O", "2a", 0, 0.5198, 0.2232], ["O", "2a", 0, 0.5714, 0.5512], ["O", "2a", 0, 0.9276, 0.0896], ["O", "2a", 0, 0.953, 0.4214], ["O", "2a", 0, 0.9744, 0.7556], ["F", "2a", 0, 0.5568, 0.8866]], "relaxed_in": "r²SCAN", "starting_structure": "a calculated one from the Materials Project"}, "ground_state": {"method": "r²SCAN", "program": "dft", "energy_above_hull_meV_per_atom": 6}, "notes_on_the_results": {"notes": ["By their coarse meshes of k-points, the list's energies can be several meV off.", "The crystal lies 6 meV per atom above another structure of this formula, one from the Materials Project in space group Pmn2_1 too but with its atoms arranged differently.", "This is the lowest state found from 34 collinear starts. The list's distances and energies, per V, are from rougher runs with fewer k-points, on the structure relaxed from parallel spins. The best other state turns over less often than the simplest orders do, as with two layers up and two down, or unevenly, as with one spin in four. Against parallel spins, the lowest of the simplest lies at +51 meV per V with the full k-points. The list leaves out further states, from +43 up.", "It is a half-metal, with its gap in the minority spin."]}}